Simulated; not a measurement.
{"formula": "TiAu", "space_group": "P4/mmm", "property": "magnetic ground state among collinear orders", "method": {"name": "r²SCAN", "program": "dft", "known_error": "On metals with no moment on V to Ni or in an f shell in our tests, it told rightly whether a magnet has a net moment or is an antiferromagnet in 4 of 7, gave moments to 7 of 18 that have no magnetic order, and made weak magnets' moments several times too large."}, "notes": ["The moments are spins alone, and a site's is that within a sphere whose radius is about 0.4 of its atom's shortest bond.", "The values with spin–orbit coupling rest on a further run, with no atom moved and the spins started along c. All the others leave it out.", "r²SCAN can give a metal moments that are too large, or that the real one lacks, and can choose the wrong order."], "caution": "Some of these results are doubtful; see the notes after them.", "structure": {"cell": {"a": 2.93, "c": 3.938}, "sites": [["Ti", "1a", 0, 0, 0], ["Au", "1d", 0.5, 0.5, 0.5]], "relaxed_in": "r²SCAN", "starting_structure": "a calculated one from the Materials Project"}, "values": {"magnetic_order": "antiferromagnetic", "kind_of_order_is_decided_in_this_method": true, "net_moment_μB_per_formula_unit": 0.0, "site_moments_μB": {"Ti": [0.8, -0.8]}, "with_spin_orbit": {"sizes_of_spin_moments_μB": {"Ti": 0.79}}, "without_it_on_the_same_k_points": {"sizes_of_spin_moments_μB": {"Ti": 0.8}}, "list_of_orders_from_another_structure_or_filling": [{"order": "parallel spins", "energy_meV_per_magnetic_atom": 0}, {"order": "spins opposed in 1/6 of the Ti–Ti pairs at 3.26 Å", "energy_meV_per_magnetic_atom": 19.2}, {"order": "the ground state's order (spins opposed in 1/3 of the Ti–Ti pairs at 3.26 Å)", "energy_meV_per_magnetic_atom": 37}, {"order": "spins opposed in 2/3 of the Ti–Ti pairs at 3.26 Å", "energy_meV_per_magnetic_atom": 96}, {"order": "spins opposed in all of the Ti–Ti pairs at 3.26 Å (0.3 μB on Ti)", "energy_meV_per_magnetic_atom": 148}]}, "ground_state": {"method": "r²SCAN", "program": "dft", "energy_above_hull_meV_per_atom": 47}, "notes_on_the_results": {"notes": ["By their coarse meshes of k-points, the list's energies can be several meV off.", "The runs in the list of orders had another structure, spin state or filling of the orbitals than the ground state, so their energies don't measure the coupling of its spins.", "The crystal's relaxation began in space group Pm-3m with 2 atoms in the primitive cell, and didn't keep that symmetry.", "The crystal lies 47 meV per atom above another structure of this formula, one from the Materials Project in space group Pmma.", "Spins are parallel out to 2.93 Å, and opposed in all of the Ti–Ti pairs at 3.94 Å and in none at 4.14 Å. The spins form alternating (001) layers, 3.9 Å apart. In the usual cubic axes of the undistorted crystal, they are (100) layers.", "This is the lowest state found from six collinear starts. The list's distances and energies, per Ti, are from rougher runs with fewer k-points, on the structure to which parallel spins first relaxed. With the two compared states relaxed and with the full k-points, this state lies 7.9 meV per Ti below parallel spins. The list leaves out the state without moments, which lies at +150.", "This order ends lower than in the list, after a relaxation that strains the crystal by up to 19.0%.", "Parallel spins gain 85 meV per Ti by a distortion that changes the crystal's symmetry, to which an opposed order led, and the comparison allows for that."]}}